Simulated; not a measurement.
{"formula": "Li4RaAs2", "space_group": "R-3m", "property": "refractive index and optical absorption", "method": {"name": "r²SCAN by independent particles, moved to HSE06's gap, without excitons, local fields, phonons or spin–orbit coupling", "program": "dft", "known_error": "In our tests on 54 crystals with direct gaps over 1.2 eV, it missed the refractive index measured below the gap by 3% on average, while Abbe numbers were about a quarter too high, and absorption near the edge was often only half the measured."}, "notes": ["The onsets share the error of HSE06's gap. In our tests on 150 semiconductors to which it gave 1 to 4 eV, HSE06 missed the measured gap by 0.3 eV on average, and was up to about 1 eV too narrow in ionic ones.", "The remaining notes are on the crystal's structure and ground state.", "Nearly all the compounds of Ra from which the hull is built are copies of like elements' compounds, so a missing competing phase is likelier than usual."], "caution": "Some of these results are doubtful; see the notes after them.", "structure": {"cell": {"a": 4.509, "c": 25.657}, "sites": [["Li", "6c", 0, 0, 0.1387], ["Li", "6c", 0, 0, 0.4365], ["Ra", "3a", 0, 0, 0], ["As", "6c", 0, 0, 0.2408]], "relaxed_in": "r²SCAN", "starting_structure": "a guess, made by putting other elements into another crystal's structure, with its cell estimated from like compounds, by learned potentials and a fit to DFT's volumes"}, "values": {"refractive_index_at_long_wavelengths": 2.78, "electronic_permittivity": 7.75, "refractive_index_at_589_nm": 3.43, "refractive_index_at_589_nm_by_polarisation": {"across c": 3.31, "along c": 3.67}, "birefringence_at_long_wavelengths": 0.225, "birefringence_at_589_nm": 0.355, "abbe_number": null, "onset_of_direct_absorption_at_1_per_μm_eV": 1.75, "onset_above_band_gap_eV": 0.54, "onset_of_direct_absorption_at_10_per_μm_eV": 2.0, "direct_absorption_at_589_nm_per_μm": 12, "efficiency_of_an_ideal_solar_cell_0.5_μm_thick_by_direct_absorption_percent": 18.8}, "ground_state": {"method": "r²SCAN", "program": "dft", "energy_above_hull_meV_per_atom": 0, "magnetic_order": "none"}, "notes_on_the_results": {"notes": ["Every transition is moved up by 0.15 eV, which makes the least direct gap 1.51 eV, as in HSE06. The band gap in HSE06 is 1.20 eV, and without phonons nothing is absorbed between the two.", "The transition across r²SCAN's least direct gap, at Γ, is allowed: its Kane energy 2|p|²/m is 1.14 eV, as a mean over polarisations (1.7 across c and 0.00 along c). That is summed over the 2 transitions within about 0.03 eV of the lowest.", "Some polarisation reaches 1 per μm at 1.73 eV, and at 1.92 eV all of them do, a spread of 0.19 eV. By axis, it is first reached at 1.92 eV across c and 1.73 eV along c.", "Up to 9 eV, the mean ε₂, smoothed by 0.1 eV, has peaks of 9.4 at 4.0 eV and 11 at 5.4 eV.", "Light of 589 nm lies above the direct gap, so the index there is the real part of a complex one, which we haven't tested and which can change fast with the wavelength. The mean index doesn't rise from 656 nm to 486, where it is 3.46 and 3.24, so it has no Abbe number.", "Sunlight (AM1.5G) offers 39.8 mA/cm² above the band gap of 1.20 eV, of which a film 500 nm thick on a mirror, with no reflection at its front, absorbs 22.9 by direct transitions. With only the radiative loss of a perfect absorber with that gap, a film's efficiency would be 18.8%. With so indirect a gap a real film also absorbs with a phonon's help, as silicon does, and could be far more efficient.", "Spin–orbit coupling, which is left out, narrows the least direct gap by 0.10 eV, and may move the onsets by as much.", "The remaining notes are on the crystal's structure and ground state.", "At its size, the gap in r²SCAN is typically 20 to 40% too narrow, by our tests, and can be under half the real one."]}, "run_times": {"this_property": ["HSE06 single point with band energies (7 atoms, 108 k-points, bands at 2 k-points): 34 s on 16 vCPUs (Intel Xeon).", "r²SCAN single point with independent-particle optics, 2 runs (7 atoms, 256 k-points): 14 s (1 k-point for the optics, 16 empty bands) and 6.4 min (35 empty bands, k·p interpolation between the k-points) on 4 vCPUs (Intel Xeon).", "Together these used 36 vCPU-minutes."]}}